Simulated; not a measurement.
{"formula": "Ti2VFe", "space_group": "P4/mmm", "property": "relaxed structure and formation energy", "method": {"name": "r²SCAN", "program": "dft", "known_error": "On magnetic metals in our tests, it missed measured formation enthalpies by 0.08 eV per atom and volumes by 2% on average. Its competing phases and elements may have used any of our builds. Put on one zero, their energies agreed within 0.13 meV per atom in nine of ten, but about one magnetic run in fifty ended in another state."}, "notes": ["A learned potential took the relaxation's first steps, and DFT finished it. No distortion of lower symmetry was looked for, except any that an order of spins or orbitals brings, so the crystal may be unstable against one.", "The hull is built from a list of measured and predicted phases of these elements, in the same method. Most of those were relaxed by a learned potential and then loosely by DFT, which in a few left the potential's cell as it was.", "In our tests the cohesive energies of 22 transition metals missed by 0.4 eV per atom on average, and a compound carries its elements' errors in proportion.", "The states at the Fermi level are averaged over about 0.1 eV.", "The formation energy is relative to ω-Ti (lower in r²SCAN than its usual form), bcc V and ferromagnetic bcc Fe.", "r²SCAN puts the magnetic metals Cr, Fe and Co too low in energy beside many of their compounds, so one that has been made can seem unstable, most of all where that element is among its competing phases. In our tests, the formation energies of CoSb, Co₂P, Zr₂Co, HfCo₂, FeGe, FeSi and Cr₃Si lay about 0.1 to 0.2 eV per atom above measured ones, but those of Pt's alloys with Cr or Fe (CrPt₃, FePt, FePt₃ and Fe₃Pt) lay about as far below.", "r²SCAN can give a metal moments that are too large, or that the real one lacks, and can choose the wrong order."], "structure": {"cell": {"a": 3.03, "c": 6.236}, "sites": [["Ti", "2g", 0, 0, 0.2675], ["V", "1c", 0.5, 0.5, 0], ["Fe", "1d", 0.5, 0.5, 0.5]], "relaxed_in": "r²SCAN", "before_relaxation": {"source": "a calculated one from the Alexandria database", "space_group": "P4/mmm", "cell": {"a": 2.969, "c": 6.362}, "sites": [["Ti", "2g", 0, 0, 0.2686], ["V", "1c", 0.5, 0.5, 0], ["Fe", "1d", 0.5, 0.5, 0.5]]}}, "values": {"formation_energy_eV_per_atom": -0.102, "energy_above_hull_meV_per_atom": 18, "cohesive_energy_eV_per_atom": 4.78, "band_gap_eV": 0.0, "states_at_fermi_level_per_eV_per_atom": 0.74, "unenhanced_sommerfeld_coefficient_mJ_per_K2_per_mol_of_atoms": 1.75, "density_g_per_cm3": 5.87, "volume_Å3_per_atom": 14.32, "magnetic_order": "antiferromagnetic", "kind_of_order_is_decided_in_this_method": true, "net_moment_μB_per_formula_unit": 0.0, "dimensions_of_bonding": 3, "is_polar": false, "nearest_neighbours_Å": {"Ti–Fe": 2.59, "Ti–V": 2.72}, "neighbours": {"Ti": "4 Fe at 2.59 Å, 4 V at 2.72 Å and 6 Ti (1 at 2.90, 4 at 3.03 and 1 at 3.34 Å)", "V": "8 Ti at 2.72 Å, 4 V at 3.03 Å and 2 Fe at 3.12 Å", "Fe": "8 Ti at 2.59 Å, 4 Fe at 3.03 Å and 2 V at 3.12 Å"}, "lowest_mixture_of_other_formulas": [{"formula": "TiFe", "space_group": "Pm-3m", "share_of_atoms": 0.5, "formation_energy_eV_per_atom": -0.228, "structure_is_from": "the Materials Project"}, {"formula": "TiV2", "space_group": "I4/mmm", "share_of_atoms": 0.375, "formation_energy_eV_per_atom": -0.016, "structure_is_from": "Alexandria"}, {"formula": "Ti", "share_of_atoms": 0.125}], "energy_above_that_mixture_meV_per_atom": 18}, "notes_on_the_results": {"notes": ["Another structure of this formula, one built by analogy with a form of Ti₂MnFe, in space group Fm-3m, lies 26 meV per atom above the crystal."]}, "run_times": {"relaxation_and_ground_state": ["The learned potential PET-OMat, first guess at the structure, which DFT may not use (4 atoms): 14 s on 4 vCPUs (AMD EPYC).", "r²SCAN single point, 22 runs: from 5 s (4 atoms, 768 k-points, light settings) to 44 s (8 atoms, 768 k-points, spin-polarised) on 4 vCPUs (AMD EPYC), summing to 6.5 min.", "r²SCAN single point (16 atoms, 250 k-points, spin-polarised, light settings): 35 s on 16 vCPUs (AMD EPYC).", "r²SCAN relaxation, 4 runs (4 atoms, spin-polarised): from 18 s (576 k-points, 7 steps) to 27 s (648 k-points, 6 steps) on 4 vCPUs, summing to 84 s.", "r²SCAN relaxation, 6 runs: from 13 s (8 atoms, 350 k-points, spin-polarised, 4 steps) to 34 s (8 atoms, 288 k-points, spin-polarised, 10 steps) on 16 vCPUs (AMD EPYC), summing to 2.0 min.", "r²SCAN single point, 4 runs (spin-polarised, light settings): from 18 s (4 atoms, 648 k-points) to 19 s (8 atoms, 400 k-points) on 4 vCPUs (AMD EPYC), summing to 73 s.", "r²SCAN single point with band energies (8 atoms, 768 k-points, bands at 186 k-points, spin-polarised): 17 s on 16 vCPUs (AMD EPYC).", "Together these used 84 vCPU-minutes."]}}